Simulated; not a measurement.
{"series": "XPS lines: the vacancy at site 129 in a stack of amorphous HfO₂ on monolayer MoS₂, and in stacks of the same bonding, by the sheet's metal", "what_changes": "the sheet's metal. The atom with the hole differs too, as each member says", "about": "These values are gathered from the members' own records, and the series may have further members that aren't given here. A pair of members is compared in the methods that have both. The methods disagree on it if two put it in opposite orders, each by more than any stated margin, and it's otherwise too close to tell if one is within that margin. Signs are counted likewise. A percentage is null where the mean size is within the margin. Agreement between methods doesn't show that they're right.", "quantities": [{"quantity": "the change that the defect makes in an atom's Hf 4f binding energy, in eV, with the defect in charge 0", "methods_and_checks": [{"for": ["Mo: a vacancy of O (built at O129), 4.2 Å into the amorphous HfO₂ from interface 1: Hf86, 2.0 Å from the defect's centre, with bonds to five O and one Hf"], "about": "XPS binding energies by ΔSCF in VASP 6.6.1, with plane waves to 420 eV and PAW potentials, in the screened hybrid HSE06, the meta-GGA r²SCAN and the GGA PBEsol, each self-consistent. A binding energy is the total energy with one core electron taken from one atom, less the ground state's, with the atoms held. The valence electrons relax about the hole. The hole is spherical and has no spin, and the other core electrons are frozen, so there are no multiplets, spin–orbit splittings, satellites or widths. The structures were relaxed beforehand in our DFT code's HSE06 with D3(BJ). The runs have the one k-point (¼, ¼, ¼). The electron leaves the cell, and the hole's periodic images are removed by this study's own solution of Komsa and Pasquarello's model, with the layers' calculated optical permittivities. That leaves a lone hole at its nearest interface, with the thick layer on each side going on for ever, and with any layer of under 8.5 Å between them as it is. No layer has free carriers. That model has 0.9 Å of vacuum on each side of the monolayer, which best fitted the calculated potential about holes in such stacks. The defect has the lowest form that a search found near its site, from starts that were built by rule or proposed by learned potentials. It's named as it was built, and its bonds show what it became. Only a few of the added and near atoms have a hole. Most near ones were picked for a bond to an added atom or for the largest change of their potential in our DFT code, so they aren't typical. Each charge has the spin that a search for lower electronic states found in our DFT code, and keeps it with the hole. Of the charges that stayed at the defect, those given are up to three that HSE06 has lowest as the Fermi level crosses the gap of monolayer MoS₂, with the one at its top, and the neutral one of a bare O vacancy. None under −4 was tried, and those over +4 only for some impurities and added protons. The defect's own images are removed by that model too, with static permittivities, and its cell is lined up with the clean stack at the far atoms. Each binding energy is calculated as a difference from the same line in a gas. A shift uses no measured value. The valence edge of monolayer MoS₂ is the lone sheet's, at the layer's middle in the clean stack, in each functional's own bands, and a crystal's includes spin–orbit coupling. Its distance from this cell's last filled level is our DFT code's, with r²SCAN's for PBEsol. A measurement from the Fermi level is higher by that level's height over the edge. Against measurements, this study's HSE06 values (r²SCAN's at metals) were off on average by 0.32 eV (28.4%) in 55 shifts of atoms at interfaces or defects (with the right sign in 50 of the 51 of 0.3 eV or more), 0.33 eV (12.1%) in 16 shifts between layers (with the right sign in 16 of the 16 of 0.3 eV or more) and 0.42 eV (42% of a typical shift of 1 eV) in 38 lines counted from another element's or from a metal's Fermi level. Our marks are 25% with nine right signs in ten for each of the first two groups, and 0.5 eV for the third. By those, the first misses. Without GeO₂'s values, whose miss led us to change Ge's PAW file, the first group was 0.29 eV (26.6%) off, and the first misses. 49 more measured values have no calculated one. A measured peak's assignment to a bonding is itself often inferred, and some were measured on another shell, as Ga's and Ge's 3d. As a test of the frozen core, HSE06's shifts between gas molecules were set against all-electron ΔSCF in PySCF: Hf 4f was, on average over 3 shifts, 0.29 eV (21%) too large. Each value is one atom's, in one small model, and atoms of one bonding differ by a few tenths of an eV in a glass. The core is frozen but for the hole."}, {"for": ["W: a vacancy of O (built at O129), 4.2 Å into the amorphous HfO₂ from interface 1: Hf86, 2.0 Å from the defect's centre, with bonds to five O and one Hf"], "about": "XPS binding energies by ΔSCF in VASP 6.6.1, with plane waves to 420 eV and PAW potentials, in the screened hybrid HSE06, the meta-GGA r²SCAN and the GGA PBEsol, each self-consistent. A binding energy is the total energy with one core electron taken from one atom, less the ground state's, with the atoms held. The valence electrons relax about the hole. The hole is spherical and has no spin, and the other core electrons are frozen, so there are no multiplets, spin–orbit splittings, satellites or widths. The structures were relaxed beforehand in our DFT code's HSE06 with D3(BJ). The runs have the one k-point (¼, ¼, ¼). The electron leaves the cell, and the hole's periodic images are removed by this study's own solution of Komsa and Pasquarello's model, with the layers' calculated optical permittivities. That leaves a lone hole at its nearest interface, with the thick layer on each side going on for ever, and with any layer of under 8.5 Å between them as it is. No layer has free carriers. That model has 0.9 Å of vacuum on each side of the monolayer, which best fitted the calculated potential about holes in such stacks. The defect has the lowest form that a search found near its site, from starts that were built by rule or proposed by learned potentials. It's named as it was built, and its bonds show what it became. Only a few of the added and near atoms have a hole. Most near ones were picked for a bond to an added atom or for the largest change of their potential in our DFT code, so they aren't typical. Each charge has the spin that a search for lower electronic states found in our DFT code, and keeps it with the hole. Of the charges that stayed at the defect, those given are up to three that HSE06 has lowest as the Fermi level crosses the gap of monolayer WS₂, with the one at its top, and the neutral one of a bare O vacancy. None under −4 was tried, and those over +4 only for some impurities and added protons. The defect's own images are removed by that model too, with static permittivities, and its cell is lined up with the clean stack at the far atoms. Each binding energy is calculated as a difference from the same line in a gas. A shift uses no measured value. The valence edge of monolayer WS₂ is the lone sheet's, at the layer's middle in the clean stack, in each functional's own bands, and a crystal's includes spin–orbit coupling. Its distance from this cell's last filled level is our DFT code's, with r²SCAN's for PBEsol. A measurement from the Fermi level is higher by that level's height over the edge. Against measurements, this study's HSE06 values (r²SCAN's at metals) were off on average by 0.32 eV (28.4%) in 55 shifts of atoms at interfaces or defects (with the right sign in 50 of the 51 of 0.3 eV or more), 0.33 eV (12.1%) in 16 shifts between layers (with the right sign in 16 of the 16 of 0.3 eV or more) and 0.42 eV (42% of a typical shift of 1 eV) in 38 lines counted from another element's or from a metal's Fermi level. Our marks are 25% with nine right signs in ten for each of the first two groups, and 0.5 eV for the third. By those, the first misses. Without GeO₂'s values, whose miss led us to change Ge's PAW file, the first group was 0.29 eV (26.6%) off, and the first misses. 49 more measured values have no calculated one. A measured peak's assignment to a bonding is itself often inferred, and some were measured on another shell, as Ga's and Ge's 3d. As a test of the frozen core, HSE06's shifts between gas molecules were set against all-electron ΔSCF in PySCF: Hf 4f was, on average over 3 shifts, 0.29 eV (21%) too large. Each value is one atom's, in one small model, and atoms of one bonding differ by a few tenths of an eV in a glass. The core is frozen but for the hole."}], "members": [{"member": "Mo: a vacancy of O (built at O129), 4.2 Å into the amorphous HfO₂ from interface 1: Hf86, 2.0 Å from the defect's centre, with bonds to five O and one Hf", "HSE06": -0.54, "r²SCAN": -0.51}, {"member": "W: a vacancy of O (built at O129), 4.2 Å into the amorphous HfO₂ from interface 1: Hf86, 2.0 Å from the defect's centre, with bonds to five O and one Hf", "HSE06": -0.51, "r²SCAN": -0.49, "PBEsol": -0.34}], "agreement": {"margin": 0.1, "all methods": {"on_each_member's_sign": {"agree": 2, "disagree": 0}, "on_each_pair's_order": {"agree": 0, "disagree": 0, "too_close_to_tell": 1}}, "r²SCAN against HSE06": {"on_each_member's_sign": {"agree": 2, "disagree": 0}, "on_each_pair's_order": {"agree": 0, "disagree": 0, "too_close_to_tell": 1}, "mean_difference": 0.025, "mean_absolute_difference_as_percent_of_the_mean_size": 4.8, "mean_absolute_difference_in_changes_between_members_as_percent_of_their_mean_size": null}}}, {"quantity": "the change that the defect makes in an atom's Hf 4f binding energy, in eV, with the defect in charge +2", "methods_and_checks": [{"for": ["Mo: a vacancy of O (built at O129), 4.2 Å into the amorphous HfO₂ from interface 1: Hf86, 2.5 Å from the defect's centre, with bonds to six O"], "about": "XPS binding energies by ΔSCF in VASP 6.6.1, with plane waves to 420 eV and PAW potentials, in the screened hybrid HSE06, the meta-GGA r²SCAN and the GGA PBEsol, each self-consistent. A binding energy is the total energy with one core electron taken from one atom, less the ground state's, with the atoms held. The valence electrons relax about the hole. The hole is spherical and has no spin, and the other core electrons are frozen, so there are no multiplets, spin–orbit splittings, satellites or widths. The structures were relaxed beforehand in our DFT code's HSE06 with D3(BJ). The runs have the one k-point (¼, ¼, ¼). The electron leaves the cell, and the hole's periodic images are removed by this study's own solution of Komsa and Pasquarello's model, with the layers' calculated optical permittivities. That leaves a lone hole at its nearest interface, with the thick layer on each side going on for ever, and with any layer of under 8.5 Å between them as it is. No layer has free carriers. That model has 0.9 Å of vacuum on each side of the monolayer, which best fitted the calculated potential about holes in such stacks. The defect has the lowest form that a search found near its site, from starts that were built by rule or proposed by learned potentials. It's named as it was built, and its bonds show what it became. Only a few of the added and near atoms have a hole. Most near ones were picked for a bond to an added atom or for the largest change of their potential in our DFT code, so they aren't typical. Each charge has the spin that a search for lower electronic states found in our DFT code, and keeps it with the hole. Of the charges that stayed at the defect, those given are up to three that HSE06 has lowest as the Fermi level crosses the gap of monolayer MoS₂, with the one at its top, and the neutral one of a bare O vacancy. None under −4 was tried, and those over +4 only for some impurities and added protons. The defect's own images are removed by that model too, with static permittivities, and its cell is lined up with the clean stack at the far atoms. Each binding energy is calculated as a difference from the same line in a gas. A shift uses no measured value. The valence edge of monolayer MoS₂ is the lone sheet's, at the layer's middle in the clean stack, in each functional's own bands, and a crystal's includes spin–orbit coupling. Its distance from this cell's last filled level is our DFT code's, with r²SCAN's for PBEsol. A measurement from the Fermi level is higher by that level's height over the edge. Against measurements, this study's HSE06 values (r²SCAN's at metals) were off on average by 0.32 eV (28.4%) in 55 shifts of atoms at interfaces or defects (with the right sign in 50 of the 51 of 0.3 eV or more), 0.33 eV (12.1%) in 16 shifts between layers (with the right sign in 16 of the 16 of 0.3 eV or more) and 0.42 eV (42% of a typical shift of 1 eV) in 38 lines counted from another element's or from a metal's Fermi level. Our marks are 25% with nine right signs in ten for each of the first two groups, and 0.5 eV for the third. By those, the first misses. Without GeO₂'s values, whose miss led us to change Ge's PAW file, the first group was 0.29 eV (26.6%) off, and the first misses. 49 more measured values have no calculated one. A measured peak's assignment to a bonding is itself often inferred, and some were measured on another shell, as Ga's and Ge's 3d. As a test of the frozen core, HSE06's shifts between gas molecules were set against all-electron ΔSCF in PySCF: Hf 4f was, on average over 3 shifts, 0.29 eV (21%) too large. Each value is one atom's, in one small model, and atoms of one bonding differ by a few tenths of an eV in a glass. The core is frozen but for the hole."}, {"for": ["W: a vacancy of O (built at O129), 4.2 Å into the amorphous HfO₂ from interface 1: Hf86, 2.5 Å from the defect's centre, with bonds to six O"], "about": "XPS binding energies by ΔSCF in VASP 6.6.1, with plane waves to 420 eV and PAW potentials, in the screened hybrid HSE06, the meta-GGA r²SCAN and the GGA PBEsol, each self-consistent. A binding energy is the total energy with one core electron taken from one atom, less the ground state's, with the atoms held. The valence electrons relax about the hole. The hole is spherical and has no spin, and the other core electrons are frozen, so there are no multiplets, spin–orbit splittings, satellites or widths. The structures were relaxed beforehand in our DFT code's HSE06 with D3(BJ). The runs have the one k-point (¼, ¼, ¼). The electron leaves the cell, and the hole's periodic images are removed by this study's own solution of Komsa and Pasquarello's model, with the layers' calculated optical permittivities. That leaves a lone hole at its nearest interface, with the thick layer on each side going on for ever, and with any layer of under 8.5 Å between them as it is. No layer has free carriers. That model has 0.9 Å of vacuum on each side of the monolayer, which best fitted the calculated potential about holes in such stacks. The defect has the lowest form that a search found near its site, from starts that were built by rule or proposed by learned potentials. It's named as it was built, and its bonds show what it became. Only a few of the added and near atoms have a hole. Most near ones were picked for a bond to an added atom or for the largest change of their potential in our DFT code, so they aren't typical. Each charge has the spin that a search for lower electronic states found in our DFT code, and keeps it with the hole. Of the charges that stayed at the defect, those given are up to three that HSE06 has lowest as the Fermi level crosses the gap of monolayer WS₂, with the one at its top, and the neutral one of a bare O vacancy. None under −4 was tried, and those over +4 only for some impurities and added protons. The defect's own images are removed by that model too, with static permittivities, and its cell is lined up with the clean stack at the far atoms. Each binding energy is calculated as a difference from the same line in a gas. A shift uses no measured value. The valence edge of monolayer WS₂ is the lone sheet's, at the layer's middle in the clean stack, in each functional's own bands, and a crystal's includes spin–orbit coupling. Its distance from this cell's last filled level is our DFT code's, with r²SCAN's for PBEsol. A measurement from the Fermi level is higher by that level's height over the edge. Against measurements, this study's HSE06 values (r²SCAN's at metals) were off on average by 0.32 eV (28.4%) in 55 shifts of atoms at interfaces or defects (with the right sign in 50 of the 51 of 0.3 eV or more), 0.33 eV (12.1%) in 16 shifts between layers (with the right sign in 16 of the 16 of 0.3 eV or more) and 0.42 eV (42% of a typical shift of 1 eV) in 38 lines counted from another element's or from a metal's Fermi level. Our marks are 25% with nine right signs in ten for each of the first two groups, and 0.5 eV for the third. By those, the first misses. Without GeO₂'s values, whose miss led us to change Ge's PAW file, the first group was 0.29 eV (26.6%) off, and the first misses. 49 more measured values have no calculated one. A measured peak's assignment to a bonding is itself often inferred, and some were measured on another shell, as Ga's and Ge's 3d. As a test of the frozen core, HSE06's shifts between gas molecules were set against all-electron ΔSCF in PySCF: Hf 4f was, on average over 3 shifts, 0.29 eV (21%) too large. Each value is one atom's, in one small model, and atoms of one bonding differ by a few tenths of an eV in a glass. The core is frozen but for the hole."}], "members": [{"member": "Mo: a vacancy of O (built at O129), 4.2 Å into the amorphous HfO₂ from interface 1: Hf86, 2.5 Å from the defect's centre, with bonds to six O", "HSE06": 0.85, "r²SCAN": 0.8, "PBEsol": 0.75}, {"member": "W: a vacancy of O (built at O129), 4.2 Å into the amorphous HfO₂ from interface 1: Hf86, 2.5 Å from the defect's centre, with bonds to six O", "HSE06": 0.85, "r²SCAN": 0.8, "PBEsol": 0.76}], "agreement": {"margin": 0.1, "all methods": {"on_each_member's_sign": {"agree": 2, "disagree": 0}, "on_each_pair's_order": {"agree": 0, "disagree": 0, "too_close_to_tell": 1}}, "r²SCAN against HSE06": {"on_each_member's_sign": {"agree": 2, "disagree": 0}, "on_each_pair's_order": {"agree": 0, "disagree": 0, "too_close_to_tell": 1}, "mean_difference": -0.05, "mean_absolute_difference_as_percent_of_the_mean_size": 5.9, "mean_absolute_difference_in_changes_between_members_as_percent_of_their_mean_size": null}, "PBEsol against HSE06": {"on_each_member's_sign": {"agree": 2, "disagree": 0}, "on_each_pair's_order": {"agree": 0, "disagree": 0, "too_close_to_tell": 1}, "mean_difference": -0.095, "mean_absolute_difference_as_percent_of_the_mean_size": 11.2, "mean_absolute_difference_in_changes_between_members_as_percent_of_their_mean_size": null}}}, {"quantity": "the change that the defect makes in an atom's O 1s binding energy, in eV, with the defect in charge +2", "methods_and_checks": [{"for": ["Mo: a vacancy of O (built at O129), 4.2 Å into the amorphous HfO₂ from interface 1: O106, 4.6 Å from the defect's centre, with bonds to four Hf", "Mo: a vacancy of O (built at O129), 4.2 Å into the amorphous HfO₂ from interface 1: O166, 1.8 Å from the defect's centre, with bonds to three Hf"], "about": "XPS binding energies by ΔSCF in VASP 6.6.1, with plane waves to 420 eV and PAW potentials, in the screened hybrid HSE06, the meta-GGA r²SCAN and the GGA PBEsol, each self-consistent. A binding energy is the total energy with one core electron taken from one atom, less the ground state's, with the atoms held. The valence electrons relax about the hole. The hole is spherical and has no spin, and the other core electrons are frozen, so there are no multiplets, spin–orbit splittings, satellites or widths. The structures were relaxed beforehand in our DFT code's HSE06 with D3(BJ). The runs have the one k-point (¼, ¼, ¼). The electron leaves the cell, and the hole's periodic images are removed by this study's own solution of Komsa and Pasquarello's model, with the layers' calculated optical permittivities. That leaves a lone hole at its nearest interface, with the thick layer on each side going on for ever, and with any layer of under 8.5 Å between them as it is. No layer has free carriers. That model has 0.9 Å of vacuum on each side of the monolayer, which best fitted the calculated potential about holes in such stacks. The defect has the lowest form that a search found near its site, from starts that were built by rule or proposed by learned potentials. It's named as it was built, and its bonds show what it became. Only a few of the added and near atoms have a hole. Most near ones were picked for a bond to an added atom or for the largest change of their potential in our DFT code, so they aren't typical. Each charge has the spin that a search for lower electronic states found in our DFT code, and keeps it with the hole. Of the charges that stayed at the defect, those given are up to three that HSE06 has lowest as the Fermi level crosses the gap of monolayer MoS₂, with the one at its top, and the neutral one of a bare O vacancy. None under −4 was tried, and those over +4 only for some impurities and added protons. The defect's own images are removed by that model too, with static permittivities, and its cell is lined up with the clean stack at the far atoms. Each binding energy is calculated as a difference from the same line in a gas, and put on an absolute scale by the measured O 1s at 539.9 eV in H₂O (as given in Huang, J. Chem. Theory Comput., 20, 7990, 2024). A shift uses no measured value. The valence edge of monolayer MoS₂ is the lone sheet's, at the layer's middle in the clean stack, in each functional's own bands, and a crystal's includes spin–orbit coupling. Its distance from this cell's last filled level is our DFT code's, with r²SCAN's for PBEsol. A measurement from the Fermi level is higher by that level's height over the edge. Against measurements, this study's HSE06 values (r²SCAN's at metals) were off on average by 0.32 eV (28.4%) in 55 shifts of atoms at interfaces or defects (with the right sign in 50 of the 51 of 0.3 eV or more), 0.33 eV (12.1%) in 16 shifts between layers (with the right sign in 16 of the 16 of 0.3 eV or more) and 0.42 eV (42% of a typical shift of 1 eV) in 38 lines counted from another element's or from a metal's Fermi level. Our marks are 25% with nine right signs in ten for each of the first two groups, and 0.5 eV for the third. By those, the first misses. Without GeO₂'s values, whose miss led us to change Ge's PAW file, the first group was 0.29 eV (26.6%) off, and the first misses. 49 more measured values have no calculated one. A measured peak's assignment to a bonding is itself often inferred, and some were measured on another shell, as Ga's and Ge's 3d. Of the shifts in the first two groups, O's 12 were 0.50 eV (32.1%) off. As a test of the frozen core, HSE06's shifts between gas molecules were set against all-electron ΔSCF in PySCF: O 1s was, on average over 15 shifts, 0.02 eV (1%) off. Each value is one atom's, in one small model, and atoms of one bonding differ by a few tenths of an eV in a glass. The core is frozen but for the hole."}, {"for": ["W: a vacancy of O (built at O129), 4.2 Å into the amorphous HfO₂ from interface 1: O106, 4.6 Å from the defect's centre, with bonds to four Hf", "W: a vacancy of O (built at O129), 4.2 Å into the amorphous HfO₂ from interface 1: O166, 1.8 Å from the defect's centre, with bonds to three Hf"], "about": "XPS binding energies by ΔSCF in VASP 6.6.1, with plane waves to 420 eV and PAW potentials, in the screened hybrid HSE06, the meta-GGA r²SCAN and the GGA PBEsol, each self-consistent. A binding energy is the total energy with one core electron taken from one atom, less the ground state's, with the atoms held. The valence electrons relax about the hole. The hole is spherical and has no spin, and the other core electrons are frozen, so there are no multiplets, spin–orbit splittings, satellites or widths. The structures were relaxed beforehand in our DFT code's HSE06 with D3(BJ). The runs have the one k-point (¼, ¼, ¼). The electron leaves the cell, and the hole's periodic images are removed by this study's own solution of Komsa and Pasquarello's model, with the layers' calculated optical permittivities. That leaves a lone hole at its nearest interface, with the thick layer on each side going on for ever, and with any layer of under 8.5 Å between them as it is. No layer has free carriers. That model has 0.9 Å of vacuum on each side of the monolayer, which best fitted the calculated potential about holes in such stacks. The defect has the lowest form that a search found near its site, from starts that were built by rule or proposed by learned potentials. It's named as it was built, and its bonds show what it became. Only a few of the added and near atoms have a hole. Most near ones were picked for a bond to an added atom or for the largest change of their potential in our DFT code, so they aren't typical. Each charge has the spin that a search for lower electronic states found in our DFT code, and keeps it with the hole. Of the charges that stayed at the defect, those given are up to three that HSE06 has lowest as the Fermi level crosses the gap of monolayer WS₂, with the one at its top, and the neutral one of a bare O vacancy. None under −4 was tried, and those over +4 only for some impurities and added protons. The defect's own images are removed by that model too, with static permittivities, and its cell is lined up with the clean stack at the far atoms. Each binding energy is calculated as a difference from the same line in a gas, and put on an absolute scale by the measured O 1s at 539.9 eV in H₂O (as given in Huang, J. Chem. Theory Comput., 20, 7990, 2024). A shift uses no measured value. The valence edge of monolayer WS₂ is the lone sheet's, at the layer's middle in the clean stack, in each functional's own bands, and a crystal's includes spin–orbit coupling. Its distance from this cell's last filled level is our DFT code's, with r²SCAN's for PBEsol. A measurement from the Fermi level is higher by that level's height over the edge. Against measurements, this study's HSE06 values (r²SCAN's at metals) were off on average by 0.32 eV (28.4%) in 55 shifts of atoms at interfaces or defects (with the right sign in 50 of the 51 of 0.3 eV or more), 0.33 eV (12.1%) in 16 shifts between layers (with the right sign in 16 of the 16 of 0.3 eV or more) and 0.42 eV (42% of a typical shift of 1 eV) in 38 lines counted from another element's or from a metal's Fermi level. Our marks are 25% with nine right signs in ten for each of the first two groups, and 0.5 eV for the third. By those, the first misses. Without GeO₂'s values, whose miss led us to change Ge's PAW file, the first group was 0.29 eV (26.6%) off, and the first misses. 49 more measured values have no calculated one. A measured peak's assignment to a bonding is itself often inferred, and some were measured on another shell, as Ga's and Ge's 3d. Of the shifts in the first two groups, O's 12 were 0.50 eV (32.1%) off. As a test of the frozen core, HSE06's shifts between gas molecules were set against all-electron ΔSCF in PySCF: O 1s was, on average over 15 shifts, 0.02 eV (1%) off. Each value is one atom's, in one small model, and atoms of one bonding differ by a few tenths of an eV in a glass. The core is frozen but for the hole."}], "members": [{"member": "Mo: a vacancy of O (built at O129), 4.2 Å into the amorphous HfO₂ from interface 1: O106, 4.6 Å from the defect's centre, with bonds to four Hf", "HSE06": 0.58, "r²SCAN": 0.55, "PBEsol": 0.52}, {"member": "Mo: a vacancy of O (built at O129), 4.2 Å into the amorphous HfO₂ from interface 1: O166, 1.8 Å from the defect's centre, with bonds to three Hf", "HSE06": 1.25, "r²SCAN": 1.2, "PBEsol": 1.13}, {"member": "W: a vacancy of O (built at O129), 4.2 Å into the amorphous HfO₂ from interface 1: O106, 4.6 Å from the defect's centre, with bonds to four Hf", "HSE06": 0.57, "r²SCAN": 0.55, "PBEsol": 0.51}, {"member": "W: a vacancy of O (built at O129), 4.2 Å into the amorphous HfO₂ from interface 1: O166, 1.8 Å from the defect's centre, with bonds to three Hf", "HSE06": 1.25, "r²SCAN": 1.2, "PBEsol": 1.13}], "agreement": {"margin": 0.1, "all methods": {"on_each_member's_sign": {"agree": 4, "disagree": 0}, "on_each_pair's_order": {"agree": 4, "disagree": 0, "too_close_to_tell": 2}}, "r²SCAN against HSE06": {"on_each_member's_sign": {"agree": 4, "disagree": 0}, "on_each_pair's_order": {"agree": 4, "disagree": 0, "too_close_to_tell": 2}, "mean_difference": -0.0375, "mean_absolute_difference_as_percent_of_the_mean_size": 4.1, "mean_absolute_difference_in_changes_between_members_as_percent_of_their_mean_size": 4.1}, "PBEsol against HSE06": {"on_each_member's_sign": {"agree": 4, "disagree": 0}, "on_each_pair's_order": {"agree": 4, "disagree": 0, "too_close_to_tell": 2}, "mean_difference": -0.09, "mean_absolute_difference_as_percent_of_the_mean_size": 9.9, "mean_absolute_difference_in_changes_between_members_as_percent_of_their_mean_size": 8.9}}}, {"quantity": "the change that the defect makes in an atom's O 1s binding energy, in eV, with the defect in charge 0", "methods_and_checks": [{"for": ["Mo: a vacancy of O (built at O129), 4.2 Å into the amorphous HfO₂ from interface 1: O106, 5.0 Å from the defect's centre, with bonds to three Hf", "Mo: a vacancy of O (built at O129), 4.2 Å into the amorphous HfO₂ from interface 1: O166, 2.1 Å from the defect's centre, with bonds to three Hf"], "about": "XPS binding energies by ΔSCF in VASP 6.6.1, with plane waves to 420 eV and PAW potentials, in the screened hybrid HSE06, the meta-GGA r²SCAN and the GGA PBEsol, each self-consistent. A binding energy is the total energy with one core electron taken from one atom, less the ground state's, with the atoms held. The valence electrons relax about the hole. The hole is spherical and has no spin, and the other core electrons are frozen, so there are no multiplets, spin–orbit splittings, satellites or widths. The structures were relaxed beforehand in our DFT code's HSE06 with D3(BJ). The runs have the one k-point (¼, ¼, ¼). The electron leaves the cell, and the hole's periodic images are removed by this study's own solution of Komsa and Pasquarello's model, with the layers' calculated optical permittivities. That leaves a lone hole at its nearest interface, with the thick layer on each side going on for ever, and with any layer of under 8.5 Å between them as it is. No layer has free carriers. That model has 0.9 Å of vacuum on each side of the monolayer, which best fitted the calculated potential about holes in such stacks. The defect has the lowest form that a search found near its site, from starts that were built by rule or proposed by learned potentials. It's named as it was built, and its bonds show what it became. Only a few of the added and near atoms have a hole. Most near ones were picked for a bond to an added atom or for the largest change of their potential in our DFT code, so they aren't typical. Each charge has the spin that a search for lower electronic states found in our DFT code, and keeps it with the hole. Of the charges that stayed at the defect, those given are up to three that HSE06 has lowest as the Fermi level crosses the gap of monolayer MoS₂, with the one at its top, and the neutral one of a bare O vacancy. None under −4 was tried, and those over +4 only for some impurities and added protons. The defect's own images are removed by that model too, with static permittivities, and its cell is lined up with the clean stack at the far atoms. Each binding energy is calculated as a difference from the same line in a gas, and put on an absolute scale by the measured O 1s at 539.9 eV in H₂O (as given in Huang, J. Chem. Theory Comput., 20, 7990, 2024). A shift uses no measured value. The valence edge of monolayer MoS₂ is the lone sheet's, at the layer's middle in the clean stack, in each functional's own bands, and a crystal's includes spin–orbit coupling. Its distance from this cell's last filled level is our DFT code's, with r²SCAN's for PBEsol. A measurement from the Fermi level is higher by that level's height over the edge. Against measurements, this study's HSE06 values (r²SCAN's at metals) were off on average by 0.32 eV (28.4%) in 55 shifts of atoms at interfaces or defects (with the right sign in 50 of the 51 of 0.3 eV or more), 0.33 eV (12.1%) in 16 shifts between layers (with the right sign in 16 of the 16 of 0.3 eV or more) and 0.42 eV (42% of a typical shift of 1 eV) in 38 lines counted from another element's or from a metal's Fermi level. Our marks are 25% with nine right signs in ten for each of the first two groups, and 0.5 eV for the third. By those, the first misses. Without GeO₂'s values, whose miss led us to change Ge's PAW file, the first group was 0.29 eV (26.6%) off, and the first misses. 49 more measured values have no calculated one. A measured peak's assignment to a bonding is itself often inferred, and some were measured on another shell, as Ga's and Ge's 3d. Of the shifts in the first two groups, O's 12 were 0.50 eV (32.1%) off. As a test of the frozen core, HSE06's shifts between gas molecules were set against all-electron ΔSCF in PySCF: O 1s was, on average over 15 shifts, 0.02 eV (1%) off. Each value is one atom's, in one small model, and atoms of one bonding differ by a few tenths of an eV in a glass. The core is frozen but for the hole."}, {"for": ["W: a vacancy of O (built at O129), 4.2 Å into the amorphous HfO₂ from interface 1: O106, 5.0 Å from the defect's centre, with bonds to three Hf", "W: a vacancy of O (built at O129), 4.2 Å into the amorphous HfO₂ from interface 1: O166, 2.1 Å from the defect's centre, with bonds to three Hf"], "about": "XPS binding energies by ΔSCF in VASP 6.6.1, with plane waves to 420 eV and PAW potentials, in the screened hybrid HSE06, the meta-GGA r²SCAN and the GGA PBEsol, each self-consistent. A binding energy is the total energy with one core electron taken from one atom, less the ground state's, with the atoms held. The valence electrons relax about the hole. The hole is spherical and has no spin, and the other core electrons are frozen, so there are no multiplets, spin–orbit splittings, satellites or widths. The structures were relaxed beforehand in our DFT code's HSE06 with D3(BJ). The runs have the one k-point (¼, ¼, ¼). The electron leaves the cell, and the hole's periodic images are removed by this study's own solution of Komsa and Pasquarello's model, with the layers' calculated optical permittivities. That leaves a lone hole at its nearest interface, with the thick layer on each side going on for ever, and with any layer of under 8.5 Å between them as it is. No layer has free carriers. That model has 0.9 Å of vacuum on each side of the monolayer, which best fitted the calculated potential about holes in such stacks. The defect has the lowest form that a search found near its site, from starts that were built by rule or proposed by learned potentials. It's named as it was built, and its bonds show what it became. Only a few of the added and near atoms have a hole. Most near ones were picked for a bond to an added atom or for the largest change of their potential in our DFT code, so they aren't typical. Each charge has the spin that a search for lower electronic states found in our DFT code, and keeps it with the hole. Of the charges that stayed at the defect, those given are up to three that HSE06 has lowest as the Fermi level crosses the gap of monolayer WS₂, with the one at its top, and the neutral one of a bare O vacancy. None under −4 was tried, and those over +4 only for some impurities and added protons. The defect's own images are removed by that model too, with static permittivities, and its cell is lined up with the clean stack at the far atoms. Each binding energy is calculated as a difference from the same line in a gas, and put on an absolute scale by the measured O 1s at 539.9 eV in H₂O (as given in Huang, J. Chem. Theory Comput., 20, 7990, 2024). A shift uses no measured value. The valence edge of monolayer WS₂ is the lone sheet's, at the layer's middle in the clean stack, in each functional's own bands, and a crystal's includes spin–orbit coupling. Its distance from this cell's last filled level is our DFT code's, with r²SCAN's for PBEsol. A measurement from the Fermi level is higher by that level's height over the edge. Against measurements, this study's HSE06 values (r²SCAN's at metals) were off on average by 0.32 eV (28.4%) in 55 shifts of atoms at interfaces or defects (with the right sign in 50 of the 51 of 0.3 eV or more), 0.33 eV (12.1%) in 16 shifts between layers (with the right sign in 16 of the 16 of 0.3 eV or more) and 0.42 eV (42% of a typical shift of 1 eV) in 38 lines counted from another element's or from a metal's Fermi level. Our marks are 25% with nine right signs in ten for each of the first two groups, and 0.5 eV for the third. By those, the first misses. Without GeO₂'s values, whose miss led us to change Ge's PAW file, the first group was 0.29 eV (26.6%) off, and the first misses. 49 more measured values have no calculated one. A measured peak's assignment to a bonding is itself often inferred, and some were measured on another shell, as Ga's and Ge's 3d. Of the shifts in the first two groups, O's 12 were 0.50 eV (32.1%) off. As a test of the frozen core, HSE06's shifts between gas molecules were set against all-electron ΔSCF in PySCF: O 1s was, on average over 15 shifts, 0.02 eV (1%) off. Each value is one atom's, in one small model, and atoms of one bonding differ by a few tenths of an eV in a glass. The core is frozen but for the hole."}], "members": [{"member": "Mo: a vacancy of O (built at O129), 4.2 Å into the amorphous HfO₂ from interface 1: O106, 5.0 Å from the defect's centre, with bonds to three Hf", "HSE06": 0.01, "r²SCAN": 0.0, "PBEsol": 0.01}, {"member": "Mo: a vacancy of O (built at O129), 4.2 Å into the amorphous HfO₂ from interface 1: O166, 2.1 Å from the defect's centre, with bonds to three Hf", "HSE06": 0.36, "r²SCAN": 0.34, "PBEsol": 0.33}, {"member": "W: a vacancy of O (built at O129), 4.2 Å into the amorphous HfO₂ from interface 1: O106, 5.0 Å from the defect's centre, with bonds to three Hf", "HSE06": 0.02, "r²SCAN": 0.01, "PBEsol": 0.01}, {"member": "W: a vacancy of O (built at O129), 4.2 Å into the amorphous HfO₂ from interface 1: O166, 2.1 Å from the defect's centre, with bonds to three Hf", "HSE06": 0.38, "r²SCAN": 0.36, "PBEsol": 0.34}], "agreement": {"margin": 0.1, "all methods": {"on_each_member's_sign": {"agree": 2, "disagree": 0, "too_close_to_tell": 2}, "on_each_pair's_order": {"agree": 4, "disagree": 0, "too_close_to_tell": 2}}, "r²SCAN against HSE06": {"on_each_member's_sign": {"agree": 2, "disagree": 0, "too_close_to_tell": 2}, "on_each_pair's_order": {"agree": 4, "disagree": 0, "too_close_to_tell": 2}, "mean_difference": -0.015, "mean_absolute_difference_as_percent_of_the_mean_size": 7.8, "mean_absolute_difference_in_changes_between_members_as_percent_of_their_mean_size": 2.8}, "PBEsol against HSE06": {"on_each_member's_sign": {"agree": 2, "disagree": 0, "too_close_to_tell": 2}, "on_each_pair's_order": {"agree": 4, "disagree": 0, "too_close_to_tell": 2}, "mean_difference": -0.02, "mean_absolute_difference_as_percent_of_the_mean_size": 10.4, "mean_absolute_difference_in_changes_between_members_as_percent_of_their_mean_size": 9.7}}}]}